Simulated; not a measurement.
{"formula": "Rb4La3ScSe8", "space_group": "R-3m", "property": "effective masses", "method": {"name": "r²SCAN+rVV10 without spin–orbit coupling or phonons, as the bare bands' conductivity masses, averaged over each edge's carriers at 300 K", "program": "The DFT code and BoltzTraP2 26.3.1", "known_error": "In our tests against HSE06 with spin–orbit coupling, r²SCAN's mean masses were 8% off for the electrons of 12 semiconductors and 13% off for the holes of nine, which were mostly too light."}, "notes": ["A carrier's mass is the harmonic mean over directions.", "The distance to the next band is the least at one k-point, among the states within 0.1 eV of the edge.", "Spin–orbit coupling splits a degenerate valence top, and can make the holes' density-of-states mass lighter.", "The calculated cell is nearly 4 copies of a smaller one. That folds the bands, so the next band can be the same one, brought from another wavevector.", "The remaining notes are on the crystal's structure and ground state.", "The gap in r²SCAN+rVV10 is typically 20 to 30% too narrow, by our tests."], "structure": {"cell": {"a": 8.667, "c": 23.666}, "sites": [["Rb", "3a", 0, 0, 0], ["Rb", "9e", 0.5, 0, 0], ["La", "9d", 0.5, 0, 0.5], ["Sc", "3b", 0, 0, 0.5], ["Se", "6c", 0, 0, 0.2361], ["Se", "18h", 0.1561, 0.8439, 0.5658]], "relaxed_in": "r²SCAN+rVV10", "starting_structure": "a calculated one from the Alexandria database"}, "values": {"electron_mass_mₑ": 0.77, "electron_masses_by_direction_mₑ": {"in the ab plane": 0.65, "along c": 1.2}, "electron_density_of_states_mass_mₑ": 0.74, "effective_density_of_conduction_states_at_300_K_per_cm3": 1.6e+19, "distance_to_the_next_conduction_band_eV": 0.11, "hole_mass_mₑ": 0.97, "hole_masses_by_direction_mₑ": {"in the ab plane": 0.71, "along c": 3.6}, "hole_density_of_states_mass_mₑ": 1.8, "effective_density_of_valence_states_at_300_K_per_cm3": 6.2e+19, "distance_to_the_next_valence_band_eV": 0.0}, "ground_state": {"method": "r²SCAN+rVV10", "program": "dft", "energy_above_hull_meV_per_atom": 26, "magnetic_order": "none"}, "notes_on_the_results": {"notes": ["Two bands meet at the valence top, to within 5 meV."]}, "run_times": {"this_property": ["r²SCAN+rVV10 single point with band energies, 6 runs (16 atoms, 25 k-points): from 9 s (bands at 17 k-points) to 64 s (bands at 320 k-points) on 16 vCPUs (Intel Xeon), summing to 3.3 min.", "BoltzTraP2, band interpolation and Boltzmann transport (16 atoms, 9 bands, 374 irreducible k-points): 8 s on 4 vCPUs (Intel Xeon).", "Together these used 54 vCPU-minutes."]}}